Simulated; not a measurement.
{"pair": "Ba–La", "atomic_numbers": [56, 57], "series": ["Short-range repulsion between Ba and another atom", "Short-range repulsion between La and another atom"], "about": "The energy of two neutral atoms as they're pushed together, over that of the separate atoms in the same method. It sets how an ion scatters and slows in plasma etching, sputtering and implantation. Each value is that of the lowest electronic state found with the nuclei at rest. A real collision can be too fast to stay in that state, and can eject electrons, and in a solid the neighbours change the last few eV.", "method": "All-electron calculations in PySCF, spin-unrestricted, with scalar relativity (spin-free X2C), Gaussian nuclei, density fitting and no spin–orbit coupling. The basis is Dyall's uncontracted all-electron triple-zeta one, to which we added even-tempered diffuse functions, and d and f functions in its gaps. It has no counterpoise correction. Of the functionals, r²SCAN is the main one, and only ωB97M-V has a term for dispersion.", "search": "At each distance r²SCAN searched the spins and the numbers of filled σ, π, δ and φ orbitals, in the like double-zeta basis, with real orbitals and the symmetry C2v. It moved one electron at a time, tried the neighbouring distances' configurations and orbitals, and tried opposite spins on the two atoms. The other methods ranked up to twelve of its configurations within 2 eV of its lowest, in that basis. Its own lowest few and each of theirs were then run in the triple-zeta basis, where each method gives its lowest. They all start from r²SCAN's orbitals, so they can miss a state that it puts higher or lacks, as where Hartree–Fock would part the two spins further, or slide into another of the same symmetry. No solution's stability was tested, so one may be a saddle point, and too high. For each free atom, up to eight within 2 eV were run in every method. A d-block atom was also run from every high-spin filling of its s and d orbitals, and of their hybrids. Under about 100 eV, Hartree–Fock then made a like search of its own for the pair, and gives the lower of its two results. MP2 and CCSD(T) weren't run on that search's states.", "correlated_methods": "CCSD(T) is unrestricted MP2 in the triple-zeta basis, plus the difference between CCSD(T) and MP2 in the double-zeta one, without its highest empty orbitals. For the pair it's the lowest over the configurations that are lowest in r²SCAN, ωB97M-V or MP2. A run with an amplitude over 0.6 has broken down, and isn't counted, for the pair or for an atom. CCSD(T) also needs the same Hartree–Fock determinant in both bases. So under 100 eV it isn't given where a jump in the difference between their MP2 correlation energies suggests otherwise, as at about 0.2% of points. MP2 and CCSD(T) correlate the outer 21 of the 113 electrons, and are given only at distances where a gap still lies between those and the rest. In MP2 tests of four heavy pairs that freeze shallow shells, that raised the repulsion by up to 4% at 20 to 110 eV, and by up to 16% at a few eV.", "formulas": "ZBL, Kr–C and Molière aren't calculations of this pair. They're the general screened Coulomb formulas that simulators of sputtering and implantation use, with the last two on Firsov's screening length, as in SDTrimSP's manual (Mutzke et al., report IPP 2019-02).", "numerical_checks": "A sample of 89 pairs was searched again, about twice as widely. Atoms with open d shells are the hardest to search, and there is one such atom in 39 of those pairs, and two in 14. Of the sample's 1845 distances, the second search was over 0.05 eV lower at 5 (at worst by 0.08 eV, for Mg–La at 2.2 Å, or 4% of its energy of 2.11 eV), and the first at 4 (at worst by 0.12 eV, for Br–Zr at 2 Å, or 7.1% of its energy of -1.67 eV). At 24 test geometries of 12 pairs, a much finer grid, exact integrals on the same density, and dropping fewer nearly dependent functions each moved r²SCAN's repulsion by at most 0.004 eV, and at most 0.7%.", "lab_check": "This sort of pair hasn't been checked against measurements, which we have only for pairs of noble gases. Pairs of noble gases missed our check against 26 curves of 14 pairs, which were fitted to the scattering of fast beams between 1954 and 1974, and mostly come from one review (Leonas, Sov. Phys. Usp. 15, 266 (1973)). At the middles of those curves, from 0.4 to 78 eV, r²SCAN's closest approach is off by a mean 5.4% (the mark was 5%, the signed mean is +3.7% and the worst 13%), CCSD(T)'s by 5.4% and the ZBL formula's by 9.7%. In its changes between pairs, of a mean 0.61 Å, r²SCAN is off by 21% (the mark was a third), with the right sign in 219 of the 222 over 0.1 Å.", "doubts": ["CCSD(T) puts the free La atom's configuration that is lowest in r²SCAN 0.4 eV over another. So the two methods' curves end in unlike atoms, and r²SCAN's last few eV are less sure, as are the formulas' errors against them.", "Some of these results are doubtful; see the notes after them."], "free_atoms_in_r²SCAN": {"Ba": {"spin": 0, "highest_filled_level_eV": -3.21}, "La": {"spin": 3, "highest_filled_level_eV": -2.94, "spin_in_other_methods": {"LDA": 1, "PBE0": 1, "ωB97M-V": 1, "MP2": 1, "CCSD(T)": 1}}}, "energies_eV": [{"distance_Å": 0.35, "r²SCAN": 11016.8, "LDA": 10986.0, "PBE0": 11012.5, "ωB97M-V": 11019.3, "Hartree–Fock": 11049.0, "ZBL": 11658.4, "Kr–C": 10516.0, "Molière": 12043.6}, {"distance_Å": 0.4, "r²SCAN": 7588.2, "LDA": 7562.7, "PBE0": 7585.0, "ωB97M-V": 7591.5, "Hartree–Fock": 7616.1, "ZBL": 8008.2, "Kr–C": 7155.5, "Molière": 8573.1}, {"distance_Å": 0.45, "r²SCAN": 5405.5, "LDA": 5383.7, "PBE0": 5404.5, "ωB97M-V": 5409.7, "Hartree–Fock": 5436.4, "ZBL": 5657.3, "Kr–C": 5001.7, "Molière": 6230.4}, {"distance_Å": 0.5, "r²SCAN": 3829.7, "LDA": 3811.5, "PBE0": 3829.3, "ωB97M-V": 3834.1, "Hartree–Fock": 3858.9, "ZBL": 4088.2, "Kr–C": 3574.8, "Molière": 4597.4}, {"distance_Å": 0.6, "r²SCAN": 2088.8, "LDA": 2074.5, "PBE0": 2090.6, "ωB97M-V": 2094.4, "Hartree–Fock": 2121.8, "ZBL": 2250.4, "Kr–C": 1925.3, "Molière": 2585.8}, {"distance_Å": 0.7, "r²SCAN": 1265.9, "LDA": 1253.2, "PBE0": 1268.1, "ωB97M-V": 1271.4, "Hartree–Fock": 1298.0, "ZBL": 1305.9, "Kr–C": 1093.5, "Molière": 1499.1}, {"distance_Å": 0.8, "r²SCAN": 793.3, "LDA": 783.2, "PBE0": 794.6, "ωB97M-V": 797.3, "Hartree–Fock": 819.2, "MP2": 808.3, "CCSD(T)": 811.2, "ZBL": 788.2, "Kr–C": 645.1, "Molière": 887.8}, {"distance_Å": 0.9, "r²SCAN": 508.1, "LDA": 500.2, "PBE0": 509.5, "ωB97M-V": 511.5, "Hartree–Fock": 530.8, "MP2": 520.4, "CCSD(T)": 523.0, "ZBL": 491.0, "Kr–C": 391.1, "Molière": 534.2}, {"distance_Å": 1.0, "r²SCAN": 338.3, "LDA": 331.9, "PBE0": 340.1, "ωB97M-V": 341.6, "Hartree–Fock": 359.3, "MP2": 348.9, "CCSD(T)": 351.5, "ZBL": 314.0, "Kr–C": 242.0, "Molière": 325.5}, {"distance_Å": 1.1, "r²SCAN": 234.0, "LDA": 228.7, "PBE0": 235.8, "ωB97M-V": 237.2, "Hartree–Fock": 252.5, "MP2": 243.7, "CCSD(T)": 245.8, "ZBL": 205.5, "Kr–C": 151.9, "Molière": 200.3}, {"distance_Å": 1.2, "r²SCAN": 165.8, "LDA": 161.4, "PBE0": 167.5, "ωB97M-V": 168.6, "Hartree–Fock": 181.8, "MP2": 174.1, "CCSD(T)": 175.9, "ZBL": 137.3, "Kr–C": 96.51, "Molière": 124.3}, {"distance_Å": 1.3, "r²SCAN": 118.7, "LDA": 114.8, "PBE0": 120.1, "ωB97M-V": 121.1, "Hartree–Fock": 132.6, "MP2": 125.8, "CCSD(T)": 127.2, "ZBL": 93.5, "Kr–C": 61.86, "Molière": 77.7}, {"distance_Å": 1.4, "r²SCAN": 85.03, "LDA": 81.96, "PBE0": 86.26, "ωB97M-V": 87.56, "Hartree–Fock": 96.53, "MP2": 90.71, "CCSD(T)": 92.18, "ZBL": 64.76, "Kr–C": 39.93, "Molière": 48.85}, {"distance_Å": 1.5, "r²SCAN": 60.15, "LDA": 57.5, "PBE0": 60.99, "ωB97M-V": 62.22, "Hartree–Fock": 69.37, "MP2": 64.64, "CCSD(T)": 65.65, "ZBL": 45.56, "Kr–C": 25.93, "Molière": 30.87}, {"distance_Å": 1.6, "r²SCAN": 41.82, "LDA": 39.5, "PBE0": 42.54, "ωB97M-V": 43.45, "Hartree–Fock": 49.64, "MP2": 45.31, "CCSD(T)": 46.23, "ZBL": 32.5, "Kr–C": 16.92, "Molière": 19.59}, {"distance_Å": 1.8, "r²SCAN": 19.72, "LDA": 18.08, "PBE0": 20.15, "ωB97M-V": 20.97, "Hartree–Fock": 25.7, "MP2": 22.04, "CCSD(T)": 22.81, "ZBL": 17.14, "Kr–C": 7.294, "Molière": 7.983}, {"distance_Å": 2.0, "r²SCAN": 8.61, "LDA": 7.481, "PBE0": 8.954, "ωB97M-V": 9.712, "Hartree–Fock": 13.2, "MP2": 10.25, "CCSD(T)": 10.9, "ZBL": 9.399, "Kr–C": 3.185, "Molière": 3.293}, {"distance_Å": 2.2, "r²SCAN": 3.163, "LDA": 2.352, "PBE0": 3.471, "ωB97M-V": 4.07, "Hartree–Fock": 6.778, "MP2": 4.476, "CCSD(T)": 4.933, "ZBL": 5.306, "Kr–C": 1.405, "Molière": 1.372}, {"distance_Å": 2.4, "r²SCAN": 0.64, "LDA": -0.084, "PBE0": 0.891, "ωB97M-V": 1.322, "Hartree–Fock": 3.491, "MP2": 1.603, "CCSD(T)": 1.946, "ZBL": 3.062, "Kr–C": 0.625, "Molière": 0.577}, {"distance_Å": 2.6, "r²SCAN": -0.459, "LDA": -1.028, "PBE0": -0.223, "ωB97M-V": 0.189, "Hartree–Fock": 1.749, "MP2": 0.444, "CCSD(T)": 0.59, "ZBL": 1.796, "Kr–C": 0.28, "Molière": 0.244}, {"distance_Å": 2.8, "r²SCAN": -1.039, "LDA": -1.379, "PBE0": -0.731, "ωB97M-V": -0.16, "Hartree–Fock": 0.841, "MP2": -0.09, "CCSD(T)": 0.028, "ZBL": 1.066, "Kr–C": 0.126, "Molière": 0.104}], "closest_approach": {"about": "The turning point of a head-on collision with that energy in the centre-of-mass frame, by interpolating each method's energies.", "values": [{"energy_eV": 1, "distance_Å": {"r²SCAN": 2.359, "LDA": 2.289, "PBE0": 2.387, "ωB97M-V": 2.44, "Hartree–Fock": 2.754, "MP2": 2.485, "CCSD(T)": 2.524, "ZBL": 2.825, "Kr–C": 2.284, "Molière": 2.273}, "formulas'_errors_in_%_of_r²SCAN's_distance": {"ZBL": 19.8, "Kr–C": -3.2, "Molière": -3.6}, "of_the_methods_but_Hartree–Fock": {"spread_in_%_of_r²SCAN's_distance": 9.9, "against_ZBL": "all stop the atoms closer together"}}, {"energy_eV": 3, "distance_Å": {"r²SCAN": 2.209, "LDA": 2.165, "PBE0": 2.227, "ωB97M-V": 2.26, "Hartree–Fock": 2.445, "MP2": 2.283, "CCSD(T)": 2.312, "ZBL": 2.408, "Kr–C": 2.015, "Molière": 2.021}, "formulas'_errors_in_%_of_r²SCAN's_distance": {"ZBL": 9.0, "Kr–C": -8.8, "Molière": -8.5}, "of_the_methods_but_Hartree–Fock": {"spread_in_%_of_r²SCAN's_distance": 6.7, "against_ZBL": "all stop the atoms closer together"}}, {"energy_eV": 10, "distance_Å": {"r²SCAN": 1.966, "LDA": 1.938, "PBE0": 1.974, "ωB97M-V": 1.993, "Hartree–Fock": 2.083, "MP2": 2.006, "CCSD(T)": 2.023, "ZBL": 1.979, "Kr–C": 1.725, "Molière": 1.75}, "formulas'_errors_in_%_of_r²SCAN's_distance": {"ZBL": 0.7, "Kr–C": -12.3, "Molière": -11.0}, "of_the_methods_but_Hartree–Fock": {"spread_in_%_of_r²SCAN's_distance": 4.3, "against_ZBL": "they disagree on the sign"}}, {"energy_eV": 30, "distance_Å": {"r²SCAN": 1.69, "LDA": 1.672, "PBE0": 1.695, "ωB97M-V": 1.702, "Hartree–Fock": 1.753, "MP2": 1.715, "CCSD(T)": 1.723, "ZBL": 1.624, "Kr–C": 1.466, "Molière": 1.506}, "formulas'_errors_in_%_of_r²SCAN's_distance": {"ZBL": -3.9, "Kr–C": -13.2, "Molière": -10.9}, "of_the_methods_but_Hartree–Fock": {"spread_in_%_of_r²SCAN's_distance": 3.0, "against_ZBL": "all stop the atoms farther apart"}}, {"energy_eV": 100, "distance_Å": {"r²SCAN": 1.352, "LDA": 1.341, "PBE0": 1.356, "ωB97M-V": 1.359, "Hartree–Fock": 1.389, "MP2": 1.37, "CCSD(T)": 1.375, "ZBL": 1.282, "Kr–C": 1.192, "Molière": 1.246}, "formulas'_errors_in_%_of_r²SCAN's_distance": {"ZBL": -5.1, "Kr–C": -11.8, "Molière": -7.8}, "of_the_methods_but_Hartree–Fock": {"spread_in_%_of_r²SCAN's_distance": 2.5, "against_ZBL": "all stop the atoms farther apart"}}, {"energy_eV": 300, "distance_Å": {"r²SCAN": 1.032, "LDA": 1.026, "PBE0": 1.033, "ωB97M-V": 1.035, "Hartree–Fock": 1.05, "MP2": 1.041, "CCSD(T)": 1.043, "ZBL": 1.01, "Kr–C": 0.955, "Molière": 1.017}, "formulas'_errors_in_%_of_r²SCAN's_distance": {"ZBL": -2.1, "Kr–C": -7.5, "Molière": -1.5}, "of_the_methods_but_Hartree–Fock": {"spread_in_%_of_r²SCAN's_distance": 1.6, "against_ZBL": "all stop the atoms farther apart"}}, {"energy_eV": 1000, "distance_Å": {"r²SCAN": 0.75, "LDA": 0.747, "PBE0": 0.75, "ωB97M-V": 0.751, "Hartree–Fock": 0.756, "ZBL": 0.752, "Kr–C": 0.716, "Molière": 0.777}, "formulas'_errors_in_%_of_r²SCAN's_distance": {"ZBL": 0.3, "Kr–C": -4.4, "Molière": 3.6}, "of_the_methods_but_Hartree–Fock": {"spread_in_%_of_r²SCAN's_distance": 0.5, "against_ZBL": "all stop the atoms closer together"}}, {"energy_eV": 3000, "distance_Å": {"r²SCAN": 0.538, "LDA": 0.537, "PBE0": 0.538, "ωB97M-V": 0.538, "Hartree–Fock": 0.54, "ZBL": 0.551, "Kr–C": 0.527, "Molière": 0.574}, "formulas'_errors_in_%_of_r²SCAN's_distance": {"ZBL": 2.3, "Kr–C": -2.0, "Molière": 6.6}, "of_the_methods_but_Hartree–Fock": {"spread_in_%_of_r²SCAN's_distance": 0.2, "against_ZBL": "all stop the atoms closer together"}}]}, "momentum_transfer_cross_section": {"about": "The classical scattering integral of 1 − cos θ over the impact area, at that energy in the centre-of-mass frame, by our own quadrature. A calculated curve counts only where it's positive, so the pair's attraction is left out. The nuclear stopping is the energy that the moving atom loses to one at rest, integrated over the impact area, and so is that area times half its loss in a head-on collision. It's for the elements' mean masses, and leaves out electronic stopping.", "values": [{"energy_eV": 100, "area_Å²": {"r²SCAN": 6.69, "LDA": 6.58, "PBE0": 6.72, "ωB97M-V": 6.76, "MP2": 6.85, "CCSD(T)": 6.89, "ZBL": 5.94, "Kr–C": 5.05, "Molière": 5.45}, "formulas'_errors_in_%_of_r²SCAN's_area": {"ZBL": -11.2, "Kr–C": -24.4, "Molière": -18.4}, "nuclear_stopping": {"Ba on La": {"energy_in_the_laboratory_eV": 199, "eV_Å²": {"r²SCAN": 665.0, "ZBL": 590.0}}, "La on Ba": {"energy_in_the_laboratory_eV": 201, "eV_Å²": {"r²SCAN": 672.0, "ZBL": 597.0}}}}, {"energy_eV": 300, "area_Å²": {"r²SCAN": 4.07, "LDA": 4.02, "PBE0": 4.09, "ωB97M-V": 4.1, "MP2": 4.16, "CCSD(T)": 4.18, "ZBL": 3.75, "Kr–C": 3.33, "Molière": 3.72}, "formulas'_errors_in_%_of_r²SCAN's_area": {"ZBL": -7.8, "Kr–C": -18.3, "Molière": -8.7}, "nuclear_stopping": {"Ba on La": {"energy_in_the_laboratory_eV": 597, "eV_Å²": {"r²SCAN": 1210.0, "ZBL": 1120.0}}, "La on Ba": {"energy_in_the_laboratory_eV": 603, "eV_Å²": {"r²SCAN": 1230.0, "ZBL": 1130.0}}}}, {"energy_eV": 1000, "area_Å²": {"r²SCAN": 2.17, "LDA": 2.15, "PBE0": 2.17, "ωB97M-V": 2.18, "ZBL": 2.14, "Kr–C": 1.94, "Molière": 2.25}, "formulas'_errors_in_%_of_r²SCAN's_area": {"ZBL": -1.4, "Kr–C": -10.7, "Molière": 3.9}, "nuclear_stopping": {"Ba on La": {"energy_in_the_laboratory_eV": 1989, "eV_Å²": {"r²SCAN": 2160.0, "ZBL": 2130.0}}, "La on Ba": {"energy_in_the_laboratory_eV": 2011, "eV_Å²": {"r²SCAN": 2180.0, "ZBL": 2150.0}}}}, {"energy_eV": 3000, "area_Å²": {"r²SCAN": 1.15, "LDA": 1.14, "PBE0": 1.15, "ωB97M-V": 1.15, "ZBL": 1.19, "Kr–C": 1.09, "Molière": 1.29}, "formulas'_errors_in_%_of_r²SCAN's_area": {"ZBL": 3.5, "Kr–C": -5.3, "Molière": 12.4}, "nuclear_stopping": {"Ba on La": {"energy_in_the_laboratory_eV": 5966, "eV_Å²": {"r²SCAN": 3430.0, "ZBL": 3550.0}}, "La on Ba": {"energy_in_the_laboratory_eV": 6034, "eV_Å²": {"r²SCAN": 3470.0, "ZBL": 3590.0}}}}]}, "electronic_states": {"about": "In r²SCAN. The screening is the energy as a share of the bare nuclei's repulsion. The spin is the excess of electrons with one spin over those with the other, or 2S. Where S² is well over S(S + 1), the determinant mixes several spin states, and its spin needn't be the true ground state's. Other methods' spins are given where their lowest configuration's differs. A dipole is positive if the second atom's end is. The next configuration's energy is over the lowest's, and is given only where one that was run lies within 1 eV. It has to differ in its numbers of σ, π, δ or φ electrons, or of doubly filled orbitals.", "values": [{"distance_Å": 0.35, "screening": 0.0839, "electrons": "39 σ, 48 π, 22 δ, 4 φ", "spin": 3, "S²": 3.76, "highest_filled_level_eV": -3.34, "dipole_D": -0.02, "next_configuration_eV": 0.8, "starts_tried": 17}, {"distance_Å": 0.4, "screening": 0.066, "electrons": "40 σ, 48 π, 21 δ, 4 φ", "spin": 3, "S²": 3.75, "highest_filled_level_eV": -2.88, "dipole_D": -0.44, "spin_in_other_methods": {"ωB97M-V": 1}, "next_configuration_eV": 0.31, "starts_tried": 20}, {"distance_Å": 0.45, "screening": 0.0529, "electrons": "41 σ, 48 π, 20 δ, 4 φ", "spin": 1, "S²": 0.75, "highest_filled_level_eV": -2.52, "dipole_D": -0.49, "next_configuration_eV": 0.98, "starts_tried": 16}, {"distance_Å": 0.5, "screening": 0.0417, "electrons": "41 σ, 48 π, 20 δ, 4 φ", "spin": 1, "S²": 0.75, "highest_filled_level_eV": -2.18, "dipole_D": -0.9, "starts_tried": 12}, {"distance_Å": 0.6, "screening": 0.0273, "electrons": "41 σ, 48 π, 20 δ, 4 φ", "spin": 1, "S²": 0.75, "highest_filled_level_eV": -2.39, "dipole_D": -0.26, "starts_tried": 10}, {"distance_Å": 0.7, "screening": 0.0193, "electrons": "42 σ, 48 π, 20 δ, 3 φ", "spin": 1, "S²": 0.75, "highest_filled_level_eV": -2.45, "dipole_D": -0.14, "spin_in_other_methods": {"PBE0": 3, "ωB97M-V": 3, "Hartree–Fock": 3}, "next_configuration_eV": 0.15, "starts_tried": 21}, {"distance_Å": 0.8, "screening": 0.0138, "electrons": "43 σ, 50 π, 20 δ", "spin": 3, "S²": 3.77, "highest_filled_level_eV": -4.7, "dipole_D": -0.26, "spin_in_other_methods": {"Hartree–Fock": 5}, "next_configuration_eV": 0.95, "starts_tried": 31}, {"distance_Å": 0.9, "screening": 0.00995, "electrons": "43 σ, 50 π, 20 δ", "spin": 3, "S²": 3.76, "highest_filled_level_eV": -4.04, "dipole_D": 0.29, "starts_tried": 22}, {"distance_Å": 1.0, "screening": 0.00736, "electrons": "43 σ, 50 π, 20 δ", "spin": 3, "S²": 3.76, "highest_filled_level_eV": -2.89, "dipole_D": 0.44, "starts_tried": 20}, {"distance_Å": 1.1, "screening": 0.0056, "electrons": "43 σ, 50 π, 20 δ", "spin": 3, "S²": 3.76, "highest_filled_level_eV": -2.54, "dipole_D": 0.3, "starts_tried": 18}, {"distance_Å": 1.2, "screening": 0.00433, "electrons": "43 σ, 50 π, 20 δ", "spin": 3, "S²": 3.76, "highest_filled_level_eV": -2.67, "dipole_D": 0.05, "next_configuration_eV": 0.57, "starts_tried": 17}, {"distance_Å": 1.3, "screening": 0.00336, "electrons": "43 σ, 50 π, 20 δ", "spin": 3, "S²": 3.77, "highest_filled_level_eV": -2.97, "dipole_D": 0.01, "next_configuration_eV": 0.61, "starts_tried": 19}, {"distance_Å": 1.4, "screening": 0.00259, "electrons": "44 σ, 50 π, 19 δ", "spin": 5, "S²": 8.76, "highest_filled_level_eV": -3.33, "dipole_D": -0.03, "spin_in_other_methods": {"MP2": 1}, "next_configuration_eV": 0.63, "starts_tried": 27}, {"distance_Å": 1.5, "screening": 0.00196, "electrons": "45 σ, 50 π, 18 δ", "spin": 5, "S²": 8.76, "highest_filled_level_eV": -3.56, "dipole_D": 0.14, "spin_in_other_methods": {"LDA": 3, "ωB97M-V": 3, "CCSD(T)": 3}, "next_configuration_eV": 0.38, "starts_tried": 20}, {"distance_Å": 1.6, "screening": 0.00146, "electrons": "45 σ, 50 π, 18 δ", "spin": 5, "S²": 8.76, "highest_filled_level_eV": -3.42, "dipole_D": 0.35, "spin_in_other_methods": {"LDA": 3, "ωB97M-V": 3, "MP2": 3, "CCSD(T)": 3}, "next_configuration_eV": 0.2, "starts_tried": 22}, {"distance_Å": 1.8, "screening": 0.000772, "electrons": "46 σ, 50 π, 17 δ", "spin": 3, "S²": 3.76, "highest_filled_level_eV": -3.18, "dipole_D": 0.38, "spin_in_other_methods": {"Hartree–Fock": 5}, "next_configuration_eV": 0.16, "starts_tried": 23}, {"distance_Å": 2.0, "screening": 0.000375, "electrons": "46 σ, 50 π, 17 δ", "spin": 3, "S²": 3.76, "highest_filled_level_eV": -2.67, "dipole_D": -0.04, "next_configuration_eV": 0.3, "starts_tried": 21}, {"distance_Å": 2.2, "screening": 0.000151, "electrons": "46 σ, 50 π, 17 δ", "spin": 3, "S²": 3.77, "highest_filled_level_eV": -2.43, "dipole_D": -0.6, "spin_in_other_methods": {"LDA": 1, "ωB97M-V": 1}, "next_configuration_eV": 0.28, "starts_tried": 20}, {"distance_Å": 2.4, "screening": 3.34e-05, "electrons": "46 σ, 50 π, 17 δ", "spin": 3, "S²": 3.79, "highest_filled_level_eV": -2.37, "dipole_D": -1.17, "spin_in_other_methods": {"LDA": 1, "PBE0": 1, "ωB97M-V": 1, "MP2": 1, "CCSD(T)": 1}, "next_configuration_eV": 0.19, "starts_tried": 21}, {"distance_Å": 2.6, "screening": -2.59e-05, "electrons": "46 σ, 50 π, 17 δ", "spin": 5, "S²": 8.76, "highest_filled_level_eV": -2.42, "dipole_D": -2.1, "spin_in_other_methods": {"LDA": 1, "PBE0": 1, "ωB97M-V": 1, "Hartree–Fock": 3, "MP2": 1, "CCSD(T)": 1}, "next_configuration_eV": 0.04, "starts_tried": 24}, {"distance_Å": 2.8, "screening": -6.33e-05, "electrons": "46 σ, 50 π, 17 δ", "spin": 5, "S²": 8.76, "highest_filled_level_eV": -2.34, "dipole_D": -1.83, "spin_in_other_methods": {"LDA": 3, "PBE0": 3, "ωB97M-V": 3, "Hartree–Fock": 3, "MP2": 1, "CCSD(T)": "3, though it failed on another state, which may be lower"}, "next_configuration_eV": 0.03, "starts_tried": 22}]}, "convergence_with_the_basis": [{"distance_Å": 0.5, "r²SCAN_eV": {"double_zeta": 3900.8, "triple_zeta": 3829.7, "quadruple_zeta": 3787.1}, "triple_over_quadruple_in_%": 1.1}, {"distance_Å": 1.0, "r²SCAN_eV": {"double_zeta": 352.2, "triple_zeta": 338.3, "quadruple_zeta": 334.6}, "triple_over_quadruple_in_%": 1.1}, {"distance_Å": 1.6, "r²SCAN_eV": {"double_zeta": 42.45, "triple_zeta": 41.82, "quadruple_zeta": 41.22}, "triple_over_quadruple_in_%": 1.5}, {"distance_Å": 2.2, "r²SCAN_eV": {"double_zeta": 3.443, "triple_zeta": 3.163, "quadruple_zeta": 3.05}, "triple_over_quadruple_in_%": 3.7}], "against_VASP": {"about": "How close VASP's PAW files can come. These are other runs than those above: r²SCAN without spin and with Fermi smearing of 0.3 eV, for the pair and its atoms, so that both codes treat spin and occupations alike. The values are free energies. VASP had its PBE-made files, a cubic box of 11 Å and the stated cutoff. Its error is against PySCF with all electrons, and includes those of its frozen cores, its overlapping spheres, its cutoff and its box, and that of PySCF's basis. The box's reached 3.5% in tests with Cs, at 3 eV. VASP's error is given as a percentage only where the all-electron repulsion is over 3 eV. A null is a run that didn't converge or finish, as VASP's may not where its spheres overlap far.", "values": [{"distance_Å": 1.1, "all_electrons_eV": 234.7, "VASP_eV": {"Ba_sv and La_s at 400 eV": 216.4, "Ba_sv and La at 400 eV": 208.0, "Ba_sv_GW and La_GW at 900 eV": 244.3}, "error_in_%": {"Ba_sv and La_s at 400 eV": -7.8, "Ba_sv and La at 400 eV": -11.4, "Ba_sv_GW and La_GW at 900 eV": 4.1}}, {"distance_Å": 1.2, "all_electrons_eV": 166.3, "VASP_eV": {"Ba_sv and La_s at 400 eV": 161.4, "Ba_sv and La at 400 eV": 163.7, "Ba_sv_GW and La_GW at 900 eV": 175.3}, "error_in_%": {"Ba_sv and La_s at 400 eV": -2.9, "Ba_sv and La at 400 eV": -1.5, "Ba_sv_GW and La_GW at 900 eV": 5.5}}, {"distance_Å": 1.3, "all_electrons_eV": 119.1, "VASP_eV": {"Ba_sv and La_s at 400 eV": 121.3, "Ba_sv and La at 400 eV": 130.1, "Ba_sv_GW and La_GW at 900 eV": 124.3}, "error_in_%": {"Ba_sv and La_s at 400 eV": 1.8, "Ba_sv and La at 400 eV": 9.2, "Ba_sv_GW and La_GW at 900 eV": 4.3}}, {"distance_Å": 1.4, "all_electrons_eV": 85.57, "VASP_eV": {"Ba_sv and La_s at 400 eV": 91.52, "Ba_sv and La at 400 eV": 97.85, "Ba_sv_GW and La_GW at 900 eV": 88.2}, "error_in_%": {"Ba_sv and La_s at 400 eV": 7.0, "Ba_sv and La at 400 eV": 14.4, "Ba_sv_GW and La_GW at 900 eV": 3.1}}, {"distance_Å": 1.5, "all_electrons_eV": 60.58, "VASP_eV": {"Ba_sv and La_s at 400 eV": 68.41, "Ba_sv and La at 400 eV": 70.4, "Ba_sv_GW and La_GW at 900 eV": 62.05}, "error_in_%": {"Ba_sv and La_s at 400 eV": 12.9, "Ba_sv and La at 400 eV": 16.2, "Ba_sv_GW and La_GW at 900 eV": 2.4}}, {"distance_Å": 1.6, "all_electrons_eV": 42.14, "VASP_eV": {"Ba_sv and La_s at 400 eV": 50.45, "Ba_sv and La at 400 eV": 49.68, "Ba_sv_GW and La_GW at 900 eV": 42.81}, "error_in_%": {"Ba_sv and La_s at 400 eV": 19.7, "Ba_sv and La at 400 eV": 17.9, "Ba_sv_GW and La_GW at 900 eV": 1.6}}, {"distance_Å": 1.8, "all_electrons_eV": 20.01, "VASP_eV": {"Ba_sv and La_s at 400 eV": 25.68, "Ba_sv and La at 400 eV": 23.85, "Ba_sv_GW and La_GW at 900 eV": 20.06}, "error_in_%": {"Ba_sv and La_s at 400 eV": 28.3, "Ba_sv and La at 400 eV": 19.2, "Ba_sv_GW and La_GW at 900 eV": 0.2}}, {"distance_Å": 2.0, "all_electrons_eV": 8.972, "VASP_eV": {"Ba_sv and La_s at 400 eV": 11.73, "Ba_sv and La at 400 eV": 10.82, "Ba_sv_GW and La_GW at 900 eV": 8.936}, "error_in_%": {"Ba_sv and La_s at 400 eV": 30.7, "Ba_sv and La at 400 eV": 20.6, "Ba_sv_GW and La_GW at 900 eV": -0.4}}, {"distance_Å": 2.2, "all_electrons_eV": 3.443, "VASP_eV": {"Ba_sv and La_s at 400 eV": 4.714, "Ba_sv and La at 400 eV": 4.34, "Ba_sv_GW and La_GW at 900 eV": 3.429}, "error_in_%": {"Ba_sv and La_s at 400 eV": 36.9, "Ba_sv and La at 400 eV": 26.0, "Ba_sv_GW and La_GW at 900 eV": -0.4}}, {"distance_Å": 2.4, "all_electrons_eV": 0.777, "VASP_eV": {"Ba_sv and La_s at 400 eV": 1.412, "Ba_sv and La at 400 eV": 1.233, "Ba_sv_GW and La_GW at 900 eV": 0.777}}]}, "notes_on_the_results": {"doubts": ["At 0.8 Å a coupled-cluster amplitude is over 0.25, so one determinant describes the pair poorly, and MP2 and CCSD(T) are less sure there."]}, "run_times": ["a free atom's levels in PySCF, in r²SCAN and then Hartree–Fock, to choose its frozen core, 2 runs (1 atoms): 6 to 38 s each on 16 vCPUs (AMD EPYC).", "all-electron runs of a free atom in PySCF: a search of its configurations in r²SCAN, and then LDA, PBE0, ωB97M-V, Hartree–Fock, MP2 and CCSD(T), 2 runs (1 atoms): 113 to 1,109 s each on 16 vCPUs (AMD EPYC, Intel Xeon).", "all-electron runs of the pair at each distance in PySCF: a search of its configurations in r²SCAN, and then LDA, PBE0, ωB97M-V, Hartree–Fock, MP2 and CCSD(T) (2 atoms): 17,538 s on 32 vCPUs (Intel Xeon).", "a search of the pair's configurations, in all-electron Hartree–Fock in PySCF (2 atoms): 10,867 s on 32 vCPUs (AMD EPYC).", "all-electron runs of a free atom in PySCF, from each high-spin filling of its s and d orbitals: r²SCAN, LDA, PBE0, ωB97M-V, Hartree–Fock, MP2 and CCSD(T) (1 atoms): 570 s on 16 vCPUs (AMD EPYC).", "all-electron r²SCAN single points without spin in PySCF, of the pair and its atoms (2 atoms): 334 s on 16 vCPUs (AMD EPYC)."]}